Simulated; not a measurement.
{"formula": "LaMgSiH", "space_group": "P4/nmm", "property": "electric field gradients and quadrupole couplings", "method": {"name": "r²SCAN", "program": "dft", "known_error": "In our tests on 74 crystals, 83 quadrupole couplings of various elements lay typically 10% from the measured ones, and within 25% four times in five, though small ones can be far off."}, "notes": ["The gradients are for atoms at rest. Vzz is the tensor's principal value of largest size. A coupling is the size of eQVzz/h, for the isotope's tabulated quadrupole moment Q (Stone, IAEA, INDC(NDS)-0833, 2021).", "Our tests had no ²H."], "caution": "Some of these results are doubtful; see the notes after them.", "values": {"sites": {"La": {"Vzz_1e21_V_per_m2": 7.62, "asymmetry": 0.0, "Vzz_axis": "along c", "isotope": "139La", "quadrupole_coupling_size_MHz": 37.9, "highest_NQR_line_MHz": 8.13}, "Mg": {"Vzz_1e21_V_per_m2": -0.35, "asymmetry": 0.0, "isotope": "25Mg", "quadrupole_coupling_size_MHz": 1.7, "highest_NQR_line_MHz": 0.511}, "Si": {"Vzz_1e21_V_per_m2": 1.76, "asymmetry": 0.0}, "H": {"Vzz_1e21_V_per_m2": -0.16, "asymmetry": 0.0, "isotope": "2H", "quadrupole_coupling_size_MHz": 0.011, "highest_NQR_line_MHz": 0.008}}}, "structure": {"origin_choice": 2, "cell": {"a": 4.31, "c": 8.072}, "sites": [["La", "2c", 0.25, 0.25, 0.3561], ["Mg", "2a", 0.75, 0.25, 0], ["Si", "2c", 0.25, 0.25, 0.791], ["H", "2b", 0.75, 0.25, 0.5]], "relaxed_in": "r²SCAN", "starting_structure": "a guess, made by putting other elements into another crystal's structure, and relaxing or resizing it with learned potentials"}, "ground_state": {"method": "r²SCAN", "program": "dft", "energy_above_hull_meV_per_atom": 0, "magnetic_order": "none"}, "notes_on_the_results": {"notes": ["At Mg, Si and H, a coarser mesh of k-points may change the gradient by up to a quarter, or by 0.04 × 10²¹ V/m² where it is small.", "The remaining notes are on the crystal's structure and ground state.", "The ground state's bands, in r²SCAN, touch or overlap only slightly, and that functional can close a real gap."]}, "run_times": {"this_property": ["r²SCAN single point with electric field gradients (8 atoms, 2,700 k-points): 11 s on 16 vCPUs (Intel Xeon).", "r²SCAN single point with electric field gradients (8 atoms, 1,210 k-points): 23 s on 4 vCPUs (Intel Xeon).", "Together these used 4.5 vCPU-minutes."]}}